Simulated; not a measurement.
{"formula": "Cs5Au4Cl", "space_group": "Immm", "property": "relaxed structure and formation energy", "method": {"name": "r²SCAN", "program": "our DFT code", "known_error": "On alloys and other crystals with few anions or none in our tests, it missed measured formation enthalpies by 0.05 eV per atom and volumes by 1.5% on average. Its competing phases and elements may have used any of our builds. Put on one zero, their energies agreed within 0.13 meV per atom in nine of ten, but about one magnetic run in fifty ended in another state."}, "notes": ["A learned potential took the relaxation's first steps, and DFT finished it. No distortion of lower symmetry was looked for, except any that an order of spins or orbitals brings, so the crystal may be unstable against one.", "The values with spin–orbit coupling rest on a further run, with no atom moved. All the others leave it out. In our tests on six compounds, our DFT code and VASP differed by 0.01 eV per atom on average in the coupling's effect on the formation energy.", "The hull is built from a list of measured and predicted phases of these elements, in the same method. Most of those were relaxed by a learned potential and then loosely by DFT, which in a few left the potential's cell as it was.", "In our tests the cohesive energies of 22 transition metals missed by 0.4 eV per atom on average, and a compound carries its elements' errors in proportion.", "A label such as Cs1 counts that element's sites, in the structure's order.", "The formation energy is relative to bcc Cs, fcc Au and Cl₂ molecules.", "Our list of phases has no other structure of this formula, so none was compared.", "In an intermetallic compound, boride, carbide or silicide of a transition metal, the gap in r²SCAN can be too wide as well as too narrow."], "structure": {"cell": {"a": 5.085, "b": 7.213, "c": 25.62}, "sites": [["Cs", "2a", 0, 0, 0], ["Cs", "4i", 0, 0, 0.2017], ["Cs", "4i", 0, 0, 0.4056], ["Au", "4j", 0.5, 0, 0.1004], ["Au", "4j", 0.5, 0, 0.3029], ["Cl", "2d", 0.5, 0, 0.5]], "relaxed_in": "r²SCAN", "before_relaxation": {"source": "a calculated one from the Alexandria database", "space_group": "Immm", "cell": {"a": 5.163, "b": 7.337, "c": 26.091}, "sites": [["Cs", "2a", 0, 0, 0], ["Cs", "4i", 0, 0, 0.2014], ["Cs", "4i", 0, 0, 0.4063], ["Au", "4j", 0.5, 0, 0.0994], ["Au", "4j", 0.5, 0, 0.3026], ["Cl", "2d", 0.5, 0, 0.5]]}}, "values": {"formation_energy_eV_per_atom": -0.688, "energy_above_hull_meV_per_atom": 54, "cohesive_energy_eV_per_atom": 2.53, "band_gap_eV": 2.6, "gap_is_direct": false, "least_direct_gap_eV": 2.62, "density_g_per_cm3": 5.26, "volume_Å3_per_atom": 46.98, "magnetic_order": "none", "formation_energy_with_spin_orbit_eV_per_atom": -0.638, "band_gap_with_spin_orbit_eV": 2.54, "least_direct_gap_with_spin_orbit_eV": 2.56, "dimensions_of_bonding": 3, "is_polar": false, "nearest_neighbours_Å": {"Cs–Cl": 3.51, "Cs–Au": 3.61}, "neighbours": {"Cs1": "2 Cl at 3.61 Å and 4 Au at 3.62 Å", "Cs2": "6 Au (2 at 3.61 and 4 at 3.63 Å) [octahedron]", "Cs3": "2 Cl at 3.51 Å and 4 Au (2 at 3.61 and 2 at 3.66 Å)", "Au1": "6 Cs (2 at 3.61, 2 at 3.62 and 2 at 3.63 Å) [octahedron]", "Au2": "6 Cs (2 at 3.61, 2 at 3.63 and 2 at 3.66 Å) [octahedron]", "Cl": "6 Cs (4 at 3.51 and 2 at 3.61 Å) [ClCs₆ octahedron]"}, "lowest_mixture_of_other_formulas": [{"formula": "CsAu", "space_group": "Cmcm", "share_of_atoms": 0.8, "formation_energy_eV_per_atom": -0.366, "structure_is_from": "Alexandria"}, {"formula": "CsCl", "space_group": "Pm-3m", "share_of_atoms": 0.2, "formation_energy_eV_per_atom": -2.248, "structure_is_from": "the Materials Project"}], "energy_above_that_mixture_meV_per_atom": 54}, "notes_on_the_results": {"notes": ["The CsAu in the mixture lies 6 meV per atom below a measured form, which is in space group Pm-3m (COD 1517937).", "The relaxed crystal is itself among the listed phases, one from Alexandria.", "No moments survive from a start with parallel spins.", "The band gap is indirect, from the zone-boundary point k = (0.5, 0.5, 0.5) to a point near k = (0, 0.46, 0). The least direct gap lies at the zone-boundary point k = (0.5, 0.5, 0). Here k is in the reciprocal axes of the conventional cell."]}, "run_times": {"relaxation_and_ground_state": ["The learned potential PET-MAD, first guess at the structure, which DFT may not use (10 atoms): 11 s on 4 vCPUs (Intel Xeon).", "Our DFT code, r²SCAN single point, 2 runs (10 atoms): 7 s (15 k-points) and 10 s (25 k-points, spin-polarised) on 4 vCPUs.", "Our DFT code, r²SCAN relaxation (10 atoms, 25 k-points, 5 steps): 7 s on 16 vCPUs (AMD EPYC).", "Our DFT code, r²SCAN relaxation (10 atoms, 80 k-points, 2 steps): 23 s on 4 vCPUs (Intel Xeon 6975P-C).", "Our DFT code, r²SCAN single point with band energies, 3 runs (10 atoms, 25 k-points): from 5 s (bands at 11 k-points) to 7 s (bands at 38 k-points) on 16 vCPUs (AMD EPYC), summing to 18 s.", "Our DFT code, r²SCAN+SOC single point with band energies (10 atoms, 15 k-points, bands at 12 k-points): 23 s on 4 vCPUs (AMD EPYC 9R45).", "Together these used 12 vCPU-minutes."]}}